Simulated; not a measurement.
{"property": "XPS core-level shifts at a defect", "host": "wurtzite AlN", "formula": "AlN", "space_group": "P6_3mc", "defect": "O on a site of N next to O on a site of N", "symbol": "O_N–O_N(-2)", "charge": -2, "series": ["Core-level shifts of O in wurtzite AlN", "Core-level shifts of the host's atoms around a guest on a site of N next to O on a site of N in wurtzite AlN"], "method": "Every value is calculated by DFT, and not measured, in the plane-wave PAW program VASP 6.6.1. The cell has 160 sites, on a lattice from r²SCAN in our DFT code, with one mean-value k-point, a cutoff of 410 eV and the PAW files Al_GW, N and O. The start is the lowest state of this charge in an earlier search of many sites, shapes and spins, in r²SCAN and HSE06. Its relaxation is in the meta-GGA r²SCAN, as a closed shell. That state's bonds, charges and core levels are used to choose at most three atoms, within 5.5 Å of the defect. On that structure, r²SCAN, the screened hybrid HSE06 and the GGA PBEsol give each one's binding energy as the difference of two total energies (ΔSCF), without and with a whole core hole. Its electron leaves the cell, the valence electrons relax, and the atoms and the other core electrons are held. The hole has no spin, and there is no spin–orbit coupling. Such an energy holds a constant of the PAW file, so only its shift is given, from a reference in the same supercell. Our own code aligns each cell with the perfect one by its far atoms' core levels, and takes out the potential of a charged defect's images, as Kumagai and Oba's point charges (Phys. Rev. B 89, 195205) in the crystal's calculated static permittivity. Bader charges are from critic2, with the smooth valence density summed in the whole density's basins, so they can differ from all-electron ones. The warm-ups start from neutral atoms' density, which in a charged cell draws a harmless warning from VASP's mixer (BRMIX).", "definitions": "A positive shift is to a higher binding energy. It's that between two peaks of one sample, with one Fermi level, in the limit of few defects. A defect that moves the Fermi level also moves all the peaks together, which isn't counted. A charged defect's own potential is counted, with no screening by free carriers or by a nearby defect of the other sign. The initial-state part is from the Kohn–Sham core level in the ground state, and the screening part is the rest, which is negative where the electrons screen the hole better than at the reference. The final state is the one that an SCF with a closed shell reached, and there are no satellites, widths or intensities. Few atoms lie beside a dilute defect, so a shift doesn't show that its peak could be seen. A small v is a vacancy.", "lab_check": "This method missed its lab check, whose mark was a mean miss of 25%. On 36 shifts of a host's atom with one or two known bonds changed, r²SCAN's mean miss was 0.63 eV, or 56% of the measured shifts' mean size (59% in HSE06 and 52% in PBEsol). Of the 34 that were measured at 0.3 eV or more, it gave 33 the right sign and 1 almost no shift, but it gave the smaller shift of Si–H in silicon the wrong sign. All are lines of O, C, Si, Ge or As, so no metal's line was checked, and none was measured at a lone defect in a bulk crystal. They are of the same bond at a surface, at an interface or in a film, where its strain, screening and charge differ. Our shift was too large in 13 of the 14 where our defect was charged (mostly O–H), and too small in 15 of the 22 where it was neutral. On 6 shifts between two forms of a guest, mostly in heavily doped or implanted samples, r²SCAN's mean miss was 2.55 eV (89%), with every sign right. Most of that miss is from two shifts in SiO₂ between forms of opposite charge, which it made about 2.5 times too large.", "known_error": "In our tests in r²SCAN, a cell about twice as large moved 35 shifts at 16 charged defects by a mean 0.02 eV (1.5% of their mean size) and at most 0.08, and 12 shifts at 6 neutral ones by a mean 0.04 eV (6%) and at most 0.15, at a deep defect in silicon. A cutoff of 600 eV with harder PAW files for the light elements moved 20 shifts by a mean 0.01 eV (0.7%). Like atoms' core levels in the perfect cells differ by up to 0.04 eV, and mostly by under 0.01, so a shift of under 0.1 eV means little. Searching 61 defects again, with three times the random moves, found a lower state at 7 of their 183 stable charges (4%).", "notes": ["In r²SCAN 0.77 electrons lie in Bader basins with no nucleus, in the vacancy or in bonds, and no atom's charge counts them.", "In our tests on a few gas molecules, the frozen core of this PAW file for Al put two Al 2p shifts a mean 0.15 eV (12%) off all-electron ΔSCF's in PySCF."], "lines": [{"line": "O 1s", "atom": "O1", "which": "the defect's own O", "neighbours_in_r²SCAN": "3 Al at 1.74 to 1.87 Å", "Bader_charge_in_r²SCAN_e": -1.69, "against": "the line of O_N(+1) in the same crystal", "shift_eV": {"r²SCAN": -3.3, "HSE06": -3.3, "PBEsol": -3.15}, "agreement_between_methods": "The three methods agree on the sign. They span 0.15 eV, or 5% of their mean size.", "parts_in_r²SCAN_eV": {"initial_state": -3.61, "screening": 0.31}, "alignment_and_images_included_in_r²SCAN_eV": -1.18, "reference_sites_in_r²SCAN": [{"neighbours": "4 Al at 1.95 to 1.98 Å", "Bader_charge_e": -1.74}]}, {"line": "O 1s", "atom": "O2", "which": "the defect's own O", "neighbours_in_r²SCAN": "3 Al at 1.72 to 1.84 Å", "Bader_charge_in_r²SCAN_e": -1.7, "against": "the line of O_N(+1) in the same crystal", "shift_eV": {"r²SCAN": -4.62, "HSE06": -4.61, "PBEsol": -4.33}, "agreement_between_methods": "The three methods agree on the sign. They span 0.29 eV, or 6% of their mean size.", "parts_in_r²SCAN_eV": {"initial_state": -4.61, "screening": -0.01}, "alignment_and_images_included_in_r²SCAN_eV": -1.2, "reference_sites_in_r²SCAN": [{"neighbours": "4 Al at 1.95 to 1.98 Å", "Bader_charge_e": -1.74}]}, {"line": "Al 2p", "atom": "Al3", "which": "the Al whose bonds the defect changes most, or one of several such, which is on or near a site of its own, 1.7 Å from the nearest part of the defect", "neighbours_in_r²SCAN": "1 O at 1.72 Å, 2 N at 1.90 to 1.91 Å and 1 Al at 2.53 Å", "Bader_charge_in_r²SCAN_e": 1.97, "against": "the line of Al in the perfect crystal", "shift_eV": {"r²SCAN": -2.39, "HSE06": -2.36, "PBEsol": -2.2}, "agreement_between_methods": "The three methods agree on the sign. They span 0.19 eV, or 8% of their mean size.", "parts_in_r²SCAN_eV": {"initial_state": -1.98, "screening": -0.41}, "alignment_and_images_included_in_r²SCAN_eV": -0.77, "reference_sites_in_r²SCAN": [{"neighbours": "4 N at 1.89 to 1.90 Å", "Bader_charge_e": 2.4}]}], "structure_in_r²SCAN": {"shape": "One O lies 0.64 Å from a 4-fold site of N, with 3 Al at 1.74 to 1.87 Å. One O lies between the sites, with 3 Al at 1.72 to 1.84 Å. A 4-fold site of N is empty, 3.70 Å from the O and 1.66 Å from the O. Those two atoms are 2.30 Å apart. Of the host's other atoms, these have drawn together: Al–Al from 3.11 to 2.53 Å.", "largest_force_eV_per_Å": 0.03, "triplet_above_the_closed_shell_at_this_structure_and_k_point_eV": 0.88, "nearest_and_most_shifted_atoms": {"columns": "atom, x, y and z (Å from the defect's middle), Bader charge (e), and initial-state shift (eV; Al 2p, N 1s and O 1s) from its own site in the perfect crystal, or for one of the defect's own atoms from its reference", "rows": ["O1 -1.048 1.650 -0.295 -1.69 -3.61", "O2 0.377 -0.036 0.351 -1.70 -4.61", "Al3 -0.808 -1.211 0.781 +1.97 -1.98", "Al4 -2.517 2.093 0.525 +2.41 -0.71", "Al5 2.086 -0.697 0.404 +2.28 -0.99", "Al6 -0.886 1.113 -1.989 +2.42 -0.57", "Al7 0.805 -1.645 -1.852 +1.33 -1.07", "Al8 0.570 -3.317 0.566 +1.98 -1.34", "Al9 0.657 1.782 0.474 +2.45 -0.76", "N10 2.382 1.164 -0.125 -2.38 -1.70", "N11 -2.496 3.867 -0.058 -2.40 -0.87", "N12 -2.454 1.988 -2.588 -2.40 -0.78", "N13 0.687 3.736 -0.035 -2.38 -0.99", "N14 -0.963 -0.733 2.620 -2.42 -1.17", "N15 2.199 -0.758 2.392 -2.39 -0.88", "N16 0.692 1.976 -2.555 -2.40 -0.76", "N17 -0.898 -4.403 -0.101 -2.42 -1.10", "N18 0.703 -3.505 2.535 -2.42 -1.16", "Al19 3.835 2.007 0.523 +2.40 -1.12"]}, "references": {"O_N(+1)": "One O lies on a 4-fold site of N, with 4 Al at 1.95 to 1.98 Å."}, "primitive_cell_Å": ["3.1071 0.0000 0.0000", "-1.5536 2.6908 0.0000", "0.0000 0.0000 4.9789"], "supercell_matrix": [[-4, 0, 0], [1, -2, 2], [2, 5, 0]], "nearest_image_Å": 12.4}, "run_times": ["r²SCAN relaxation in VASP, with core levels and a triplet's single point, 2 runs (160 atoms): 300 to 496 s each on 16 vCPUs (AMD EPYC).", "r²SCAN relaxation of the perfect cell in VASP, with core levels (160 atoms): 205 s on 16 vCPUs (AMD EPYC).", "r²SCAN single point in VASP, and its Bader charges in critic2, 3 runs (160 atoms): 148 to 245 s each on 16 vCPUs (AMD EPYC).", "r²SCAN single points without a core hole and with each, in VASP, from a semilocal warm-up, 4 runs (160 atoms): 252 to 582 s each on 16 vCPUs (AMD EPYC, Intel Xeon).", "HSE06 single point without a core hole, in VASP, from a semilocal warm-up, 3 runs (160 atoms): 359 to 627 s each on 16 vCPUs (Intel Xeon).", "HSE06 single point with a core hole, in VASP, from a semilocal warm-up, 6 runs (160 atoms): 383 to 863 s each on 16 vCPUs (AMD EPYC, Intel Xeon).", "PBEsol single points without a core hole and with each, in VASP, from a semilocal warm-up, 4 runs (160 atoms): 89 to 366 s each on 16 vCPUs (AMD EPYC, Intel Xeon).", "PBEsol single point without a core hole, in VASP, from a semilocal warm-up (160 atoms): 59 s on 16 vCPUs (Intel Xeon)."]}